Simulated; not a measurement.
{"formula": "ZnGeF6", "space_group": "R-3", "property": "surface energy and band edges", "of": {"face": "(1 0 -1 1)", "termination": "half a plane of Zn, with F at 0.58 Å beneath it as cut"}, "method": {"name": "r²SCAN on a slab", "program": "dft"}, "notes": ["The cut leaves half of one plane on each side, and a face that ends in a whole plane can have very different values.", "The cut breaks 13.0 Zn–F (2.02 Å) bonds per nm², for the two new faces together.", "The slab is bare and stoichiometric. A learned potential (PET-OMat) chose its cut and starting positions, from which r²SCAN relaxed it, with its middle held.", "The remaining notes are on the crystal's structure and ground state.", "The gap of a halide in r²SCAN is typically 25 to 35% too narrow, by our tests."], "caution": "Some of these results are doubtful; see the notes after them.", "values": {"surface_energy_J_per_m2": null, "ionisation_energy_eV": null, "electron_affinity_eV": null}, "structure": {"cell": {"a": 4.96, "c": 13.279}, "sites": [["Zn", "3a", 0, 0, 0], ["Ge", "3b", 0, 0, 0.5], ["F", "18f", 0.0226, 0.3869, 0.2451]], "relaxed_in": "r²SCAN", "starting_structure": "a calculated one, made by putting other elements into a structure from the Materials Project or the Crystallography Open Database and relaxing it with the learned potential PET-OMat", "slab": {"atoms": 48, "thickness_A": 12.3, "surface_cell": {"a": 5.27, "b": 8.77, "gamma": 94.0}}}, "ground_state": {"method": "r²SCAN", "program": "dft", "energy_above_hull_meV_per_atom": 0, "magnetic_order": "none"}, "notes_on_the_results": {"notes": ["More than 3.5 Å below the face, neighbouring atoms move 0.7 Å against each other as the slab relaxes, so it may no longer be a piece of this crystal. So its figures are unreliable, and none is given as a value."], "on_the_method": {"known_error": "None applies, since it gives no value."}}, "run_times": {"this_property": ["The learned potential PET-OMat, first guess at the structure, which DFT may not use (8 atoms): 7 s on 4 vCPUs (AMD EPYC).", "The learned potential PET-OMat, screening and relaxations of candidate slabs, 3 runs (at most 128 atoms): from 1.9 min (1 face) to 15 min (14 faces) on 16 vCPUs (AMD EPYC), summing to 20 min.", "r²SCAN relaxation in a fixed cell, 5 runs (cell with vacuum): from 13 s (24 atoms, 16 k-points, 5 steps) to 39 s (48 atoms, 8 k-points, 10 steps) on 16 vCPUs (AMD EPYC), summing to 2.2 min.", "r²SCAN single point, 6 runs (cell with vacuum): from 9 s (24 atoms, 20 k-points) to 28 s (80 atoms, 15 k-points) on 16 vCPUs (AMD EPYC), summing to 91 s.", "r²SCAN single point, 4 runs: from 6 s (8 atoms, 140 k-points) to 15 s (16 atoms, 90 k-points) on 4 vCPUs (AMD EPYC), summing to 46 s.", "r²SCAN single point with band energies, 2 runs (cell with vacuum): 32 s (40 atoms, 20 k-points, bands at 38 k-points) and 70 s (80 atoms, 15 k-points, bands at 29 k-points) on 16 vCPUs (AMD EPYC).", "r²SCAN single point with band energies, 2 runs (8 atoms, bands at 1 k-point): 5 s (4×4×4 k-mesh) and 5 s (98 k-points) on 4 vCPUs (AMD EPYC).", "HSE06 single point (8 atoms, 4×4×4 k-mesh): 8 s on 16 vCPUs (AMD EPYC).", "HSE06 single point, 2 runs (cell with vacuum): 20 s (24 atoms, 9 k-points) and 44 s (48 atoms, 6 k-points) on 16 vCPUs (AMD EPYC).", "Together these used 7.2 vCPU-hours.", "These runs were for 3 cuts of its faces together."]}}